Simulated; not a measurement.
{"formula": "CoIr6Ga5", "space_group": "Immm", "property": "orbital make-up of the electronic states", "method": {"name": "r²SCAN, with Löwdin's projections of the states", "program": "our DFT code", "known_error": "In our tests on 61 crystals, our DFT code and VASP agreed within 0.05 eV on a centre and 1 point on a share nine times in ten, but another choice of orbitals often changes a share by 10 to 60% of itself, and typically moves a centre by 0.1 eV, or by 0.3 for an early metal's d and 0.7 for a metal's p."}, "notes": ["Our DFT code projects the states on free atoms' orbitals, made orthogonal by Löwdin's method, and our own script averages over energy, so counts and shares are approximate.", "A shell's centre is the mean energy of the middle 80% of its filled states, over all its element's atoms, and its marks are the means around their 10% and 90% points. Its count includes its share of the bonds, so a formally empty shell has one too.", "Energies are from the Fermi level, and states are counted down to −12 eV, or −17 for Ga 4s and Ga 4p. A shell may have gaps between its marks, so its centre is a mean and needn't be a level. Weight in a distant band can pull a mark far out, and the centre too.", "Densities of states are of both spins, and are converged to about 5%, except beside narrow peaks and in dips. Those at the Fermi level are averaged over about 0.1 eV, so beside a steep edge they take in its tail.", "The rest of the states lies in shells that aren't named, such as most elements' outer s, or in no orbital, as between the atoms. Most metals' empty p shells aren't projected on, so their neighbours' counts and shares take in part of that weight.", "These states are calculated without spin–orbit coupling, which would split Ir 5d.", "The remaining notes are on the crystal's structure and ground state.", "r²SCAN can give a metal moments that are too large, or that the real one lacks, and can choose the wrong order."], "structure": {"cell": {"a": 4.251, "b": 6.03, "c": 12.788}, "sites": [["Co", "2a", 0, 0, 0], ["Ir", "4h", 0, 0.2456, 0.5], ["Ir", "8l", 0, 0.252, 0.1683], ["Ga", "2d", 0.5, 0, 0.5], ["Ga", "4i", 0, 0, 0.3324], ["Ga", "4j", 0.5, 0, 0.1606]], "relaxed_in": "r²SCAN", "starting_structure": "a calculated one from the Alexandria database"}, "values": {"filled_shells": {"Co 3d": {"electrons_per_atom": 7.6, "centre_eV": -2.38, "lower_mark_eV": -4.9, "upper_mark_eV": -0.6}, "Ir 5d": {"electrons_per_atom": 8.1, "centre_eV": -3.5, "lower_mark_eV": -6.3, "upper_mark_eV": -1.5}, "Ga 4s": {"electrons_per_atom": 1.0, "centre_eV": -8.64, "lower_mark_eV": -11.2, "upper_mark_eV": -4.9}, "Ga 4p": {"electrons_per_atom": 2.2, "centre_eV": -5.38, "lower_mark_eV": -9.5, "upper_mark_eV": -2.0}}, "states_at_the_fermi_level_per_eV_per_atom": 0.15, "mean_states_per_eV_per_atom_in_ranges_from_the_fermi_level": {"−1.5 to 0 eV": 0.47, "−0.3 to 0 eV": 0.17, "0 to 0.3 eV": 0.14, "0 to 1.5 eV": 0.51}, "shares_at_the_fermi_level_percent": {"Ir 5d": 60, "Co 3d": 14, "Ga 4p": 13, "Ga 4s": 3, "the rest": 9}, "states_at_the_fermi_level_per_eV_per_atom_of_its_element": {"Co 3d": 0.26, "Ir 5d": 0.18, "Ga 4s": 0.01, "Ga 4p": 0.047}}, "ground_state": {"method": "r²SCAN", "program": "our DFT code", "energy_above_hull_meV_per_atom": 0, "magnetic_order": "ferromagnetic"}, "notes_on_the_results": {"notes": ["Within 1.5 eV of the Fermi level the density of states, per eV and atom and averaged over about 0.1 eV, is highest (0.96) at +0.75 eV. It stays above half of that from +0.53 to +1.43 eV. Within 1.5 eV of the Fermi level it is lowest (0.14) at +0.15 eV."]}, "run_times": {"this_property": ["Our DFT code, r²SCAN single point with density of states (12 atoms, 9×9×9 k-mesh, 16×16×16 k-mesh for the density of states, spin-polarised): 2.0 min on 16 vCPUs (AMD EPYC)."]}}